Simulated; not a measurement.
{"formula": "RbCuH2F8", "space_group": "C2/m", "property": "spin–orbit splittings at the band edges", "method": {"name": "r²SCAN with spin–orbit coupling", "program": "dft", "known_error": "In our tests on 11 semiconductors with no atom heavier than tellurium, r²SCAN's split-off energies were typically 5% under the measured ones (in Carrier and Wei, arXiv:cond-mat/0403409), while its gaps are usually too narrow, and its spin splittings have had only one test against measurement (Sakano et al., arXiv:1205.3005)."}, "notes": ["The bands, and so the gap, were made self-consistent with spin–orbit coupling, with no atom moved.", "The crystal has an inversion, which with time reversal keeps every level twofold, so no band's spins are split.", "Coordinates of k are in the reciprocal axes of the conventional cell.", "The remaining notes are on the crystal's structure and ground state.", "In our tests on oxides and fluorides of Cu or Ag that is beyond divalent, the gap in r²SCAN was typically 45 to 65% narrower than HSE06's, which may itself be too wide."], "structure": {"cell": {"a": 8.447, "b": 5.267, "c": 7.757, "beta": 102.82}, "sites": [["Rb", "2a", 0, 0, 0], ["Cu", "2c", 0, 0, 0.5], ["H", "4i", 0.2895, 0, 0.7547], ["F", "4i", 0.2143, 0, 0.5487], ["F", "4i", 0.3222, 0, 0.8807], ["F", "8j", -0.0041, 0.2337, 0.337]], "relaxed_in": "r²SCAN", "starting_structure": "a calculated one from the Alexandria database"}, "values": {"r²SCAN_gap_without_the_coupling_eV": 1.13, "r²SCAN_gap_with_the_coupling_eV": 1.13, "valence_top_at": "near k = (0.97, 0.01, −0.5)", "conduction_bottom_at": "zone-boundary point k = (1, 0, 0)", "valence_spin_splitting_meV": 0, "valence_spin_splitting_coefficient_α_eV_Å": 0, "conduction_spin_splitting_meV": 0, "conduction_spin_splitting_coefficient_α_eV_Å": 0}, "ground_state": {"method": "r²SCAN", "program": "dft", "energy_above_hull_meV_per_atom": 54, "magnetic_order": "none"}, "notes_on_the_results": {"notes": ["Without the coupling, neither edge is a threefold level that lies clear of the other bands, so no split-off energy is given."]}, "run_times": {"this_property": ["r²SCAN+SOC single point with band energies (12 atoms, 63 k-points, with a search for the band edges over many further k-points): 13 s on 16 vCPUs (Intel Xeon)."]}}